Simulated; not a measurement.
{"formula": "Rb4PbU3O12", "space_group": "Im-3m", "property": "relaxed structure and formation energy", "method": {"name": "r²SCAN", "program": "dft", "known_error": "On compounds of Pa to Cm in our tests, with or without rVV10, it missed over 50 measured formation enthalpies by 0.07 to 0.08 eV per atom and 147 volumes by 2.2% on average. Its competing phases and elements may have used any of our builds. Put on one zero, their energies agreed within 0.13 meV per atom in nine of ten, but about one magnetic run in fifty ended in another state."}, "notes": ["A learned potential took the relaxation's first steps, and DFT finished it. No distortion of lower symmetry was looked for, except any that an order of spins or orbitals brings, so the crystal may be unstable against one.", "The values with spin–orbit coupling rest on a further run, with no atom moved. All the others leave it out. With Pa to Cm we haven't tested the coupling's effect on the formation energy against measurement, and it can differ much between functionals and between programs.", "The hull is built from a list of measured and predicted phases of these elements, in the same method. Most of those were relaxed by a learned potential and then loosely by DFT, which in a few left the potential's cell as it was.", "In our tests the cohesive energies of Th to Cm missed by up to 1 eV per atom.", "Without spin–orbit coupling, which lowers free atoms of Tl, Pb, Bi and Po, the cohesive energy is too high.", "A label such as O1 counts that element's sites, in the structure's order.", "The formation energy is relative to bcc Rb, fcc Pb, α-U and O₂ molecules.", "Our list of phases has no other structure of this formula, so none was compared.", "Uranium has no stable isotope, so this crystal is radioactive.", "Where empty 5f levels set the gap, that in r²SCAN can be far narrower than a hybrid functional's, and we haven't tested it against measurement.", "With spin–orbit coupling a gap in r²SCAN is usually too narrow, so it needn't be nearer the real one than the gap without."], "caution": "Some of these results are doubtful; see the notes after them.", "values": {"formation_energy_eV_per_atom": -2.812, "energy_above_hull_meV_per_atom": 0, "cohesive_energy_eV_per_atom": 5.63, "band_gap_eV": 1.91, "density_g_per_cm3": 7.12, "volume_Å3_per_atom": 16.96, "magnetic_order": "none", "formation_energy_with_spin_orbit_eV_per_atom": -2.827, "band_gap_with_spin_orbit_eV": 1.66, "dimensions_of_bonding": 3, "is_polar": false, "nearest_neighbours_Å": {"U–O": 1.93, "Pb–O": 2.47, "Rb–O": 3.11}, "neighbours": {"Rb": "12 O (6 at 3.11 and 6 at 3.12 Å) [RbO₁₂ cuboctahedron]", "Pb": "6 O at 2.47 Å [PbO₆ octahedron]", "U": "6 O (2 at 1.93 and 4 at 2.20 Å, the nearest two 180° apart) [UO₆ octahedron, uneven bonds]", "O1": "2 U at 2.20 Å (180° apart) and 4 Rb at 3.11 Å", "O2": "1 U at 1.93 Å, 1 Pb at 2.47 Å and 4 Rb at 3.12 Å"}, "shortest_distances_of_other_pairs_Å": {"Rb–Pb": 3.8, "Rb–U": 3.8}, "lowest_mixture_of_other_formulas": [{"formula": "Rb2U2O7", "space_group": "Imma", "share_of_atoms": 0.55, "formation_energy_eV_per_atom": -3.064, "structure_is_by_analogy": true}, {"formula": "Rb2UO4", "space_group": "I4/mmm", "share_of_atoms": 0.35, "formation_energy_eV_per_atom": -2.842, "structure_is_from": "the Materials Project"}, {"formula": "PbO", "space_group": "P4/nmm", "share_of_atoms": 0.1, "formation_energy_eV_per_atom": -1.248, "structure_is_from": "the Materials Project"}], "energy_above_that_mixture_meV_per_atom": -7}, "structure": {"cell": {"a": 8.787}, "sites": [["Rb", "8c", 0.25, 0.25, 0.25], ["Pb", "2a", 0, 0, 0], ["U", "6b", 0, 0.5, 0.5], ["O", "12d", 0.25, 0, 0.5], ["O", "12e", 0.2806, 0, 0]], "relaxed_in": "r²SCAN", "before_relaxation": {"source": "a calculated one from the Alexandria database", "space_group": "Im-3m", "cell": {"a": 8.865}, "sites": [["Rb", "8c", 0.25, 0.25, 0.25], ["Pb", "2a", 0, 0, 0], ["U", "6b", 0, 0.5, 0.5], ["O", "12d", 0.25, 0, 0.5], ["O", "12e", 0.2805, 0, 0]]}}, "notes_on_the_results": {"notes": ["Through its 6 O, Pb shares corners with 6 U. Through its 6 O, U shares corners with 2 Pb and 4 U (U–O–U 180°). That count leaves out Rb.", "The Rb₂U₂O₇ in the mixture lies 12 meV per atom below a measured form, which is in space group P2_1/c (COD 1529012).", "The relaxed crystal is itself among the listed phases, one from Alexandria.", "No moments survive from a start with parallel spins.", "Whether the band gap is direct is left open, since the calculated cell is nearly 4 copies of a smaller one, whose bands it folds together."]}, "run_times": {"relaxation_and_ground_state": ["The learned potential PET-OMat, first guess at the structure, which DFT may not use (20 atoms): 8 s on 4 vCPUs (AMD EPYC).", "r²SCAN single point, 3 runs (20 atoms): from 8 s (5×5×5 k-mesh) to 12 s (3×3×3 k-mesh, spin-polarised) on 4 vCPUs (Intel Xeon), summing to 31 s.", "r²SCAN relaxation (20 atoms, 3×3×3 k-mesh, 5 steps): 31 s on 4 vCPUs (AMD EPYC).", "r²SCAN single point with band energies, 3 runs (20 atoms, 3×3×3 k-mesh): from 10 s (bands at 21 k-points) to 15 s (bands at 13 k-points) on 4 vCPUs, summing to 39 s.", "r²SCAN+SOC single point with band energies, 2 runs (20 atoms, 3×3×3 k-mesh): 9 s (bands at 9 k-points) and 10 s (with a search for the band edges over many further k-points) on 16 vCPUs (AMD EPYC).", "Together these used 12 vCPU-minutes."]}}